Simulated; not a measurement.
{"property": "capture of carriers at a defect's level", "host": "4H-SiC", "formula": "SiC", "space_group": "P6_3mc", "defect": "B on a site of C next to Mg on a site of Si", "symbol": "B_C–Mg_Si", "level": "(-1/-2)", "lies_on": "the quasi-cubic site of C and the quasi-cubic site of Si", "series": ["Capture at the levels of B_C–Mg_Si in 4H-SiC", "Capture at the (-1/-2) level of B_C in 4H-SiC, alone and with a neighbouring defect", "Capture at the (-1/-2) level of Mg_Si in 4H-SiC, alone and with a neighbouring defect"], "method": "Every value is calculated by DFT, and not measured, in our plane-wave PAW DFT code. Each is under its method's name: the screened hybrid HSE06; DD-r²SCAN, which is r²SCAN with a share of 1/ε∞ = 0.151 of unscreened exact exchange; the middle-range hybrid HISS; or plain r²SCAN, whose gap is too narrow. The cell has 160 sites, on r²SCAN's lattice, with a shifted 2×2×2 k-mesh and smooth cutoffs centred on 390 eV (HSE06, DD-r²SCAN, HISS and r²SCAN). Each charge's start came from a search of many sites, shapes and spins in r²SCAN and HSE06, on an earlier build. HSE06 relaxed those starts. To find two states that a downhill path joins, one charge's structure is then given the other charge and relaxed. Each method relaxed both states at those spins, and followed each along the line through the minima, with closed shells kept unpolarised. Lower electronic states were searched for at both minima's structures, and not at the other points. The points take a looser SCF tolerance than the default, which moved a test's energy by under 0.2 meV. Where the carrier leaves its orbital on the defect, the difference of the two curves is extended as a straight line. Levels have Kumagai and Oba's correction (Phys. Rev. B 89, 195205), and count from that method's own band edges. The ions beyond the cell are added, as a second vibration that a point charge displaces, to the relaxation energies, Huang–Rhys factors, light, barriers and cross-sections. Cross-sections follow Alkauskas, Yan and Van de Walle (Phys. Rev. B 90, 075202), on each method's anharmonic curves. All take HSE06's electron–phonon coupling with the bands within 26 meV of the edge, uncorrected for the cell's charge, and a point charge's Sommerfeld factor at HSE06's harmonic mean mass. That analysis is by our own code. There is no spin–orbit coupling, dispersion term, vibrational entropy or narrowing of the gap by vibrations.", "lab_check": {"result": "This kind missed most of the marks that were set before it was compared with measurements. Only its levels passed. The figures are HSE06's, mostly for Si, Ge and GaN, and no gate oxide or silicon nitride was checked.", "levels": "Passed in HSE06 and DD-r²SCAN, and missed in the other two. 55 of 57 were found, and missed by 0.13 eV on average (10% of the gap), and by up to 0.67. DD-r²SCAN's missed by 0.13, HISS's by 0.18 and r²SCAN's by 0.28. Differences within a host missed by 0.14 eV, which is 90% of their mean size, though those over 0.2 eV had the right sign in 93% of pairs. The only three in oxides (Ga₂O₃ and ZnO) were all about 0.4 eV too shallow (34 to 71% of their depth). HSE06's gaps of GaN and AlN are 8% too narrow, and the other hybrids' 5 to 16% too wide. Oxides' gaps may be further off.", "relaxation_energies": "Missed. 20 were too large by 0.17 eV on average (53% of the measured mean), as an offset and not a factor, and the other hybrids' were larger still. In GaN about 0.07 eV of that comes from how the measured ones are defined. Changes within a host were good to 28%, and those over 0.1 eV had the right sign in 96% of pairs. Ten phonon energies were 37% too low, largely as they leave out the ions beyond the cell.", "light": "Missed. All 16 energies were too low, by 0.45 eV on average (17%; DD-r²SCAN's missed by 12% and HISS's by 11%) and by up to 1.3 in ZnO, though changes over 0.2 eV within a host all had the right sign. Ten widths in GaN were within 11% on average, but their order was unreliable.", "cross_sections": "Missed badly. 30 of 44 got a value. The 16 that release under three times their relaxation energy were off by a median factor of 10, and by up to 10⁵. The other 14 were off by a median factor of about 6,000, and by up to 10¹⁰ or more, nearly all too low, as were all 7 at attractive centres.", "barriers": "Missed. The cross-sections' own had a value for only 11, which missed by 0.02 eV on average, or as much as their size. Of the 16 classical barriers on the curves, 8 were under 0.1 eV, and the rest were 0.12 to 2.3 eV. So a high barrier or a small cross-section here doesn't show that the real capture is slow."}, "known_error": "A random sample, of 69 levels of 25 defects, was repeated in HSE06 in a cell about twice as large, at one k-point. In gaps over 2 eV the levels moved by 0.3% of the gap on average, the relaxation energies by 1.5% of their mean and the barriers by 5% of theirs. In narrower gaps those were 1.3%, 7% and 27%, the last mostly in a few cases. Cross-sections typically moved under twofold, but at worst by over 10⁵ (in Ge). By the later, fuller set of those repeats, about one in nine distances between the minima, and one in seven Huang–Rhys factors, moved by 10% or more. Searching 26 crossings in all coordinates changed their barriers by about 20% of their mean, and lowered 5 by over 0.1 eV. In a small cell, VASP's HSE06 repeated 172 sums of the two relaxation energies to 0.3% of their mean in the wider gaps, and to 0.5% in the narrower. In one more it ended in another electronic state, and was 55% higher. A barrier that rests on an extended curve is rough. Searching 61 defects again, with three times the random moves, found a lower state at 7 of their 183 stable charges (4%).", "definitions": "Q is the mass-weighted distance along the straight line from the higher charge's minimum (x = 0) to the lower's (x = 1). A charge's relaxation energy is its energy at the other's structure above its own minimum. Its phonon energy is from the cell's curvature along Q about that minimum, and its Huang–Rhys factor counts the phonons in its relaxation. A barrier on the curves is the least classical energy at which the two states meet, with the carrier at its band's edge. Tunnelling or a crossing off the line can make a real activation energy far lower, and a repulsive centre's field adds to it. Marcus's is (released − λ)²/4λ, for the mean relaxation energy λ, where the two are within twofold. A capture is inverted if it releases more than the final charge's relaxation energy. Light's energies are vertical ones, between the level and that band's edge. They're given where they lie in the gap and both charges keep the carrier on the defect, and don't show that it glows. A width is at half height, for a Gaussian. It takes one vibration along the line for all those in the cell, and so is narrower than they would give wherever soft and stiff ones both take part. A cross-section is for direct capture by many phonons alone, into one final structure, and is the coefficient over √(3kT/m), with the density-of-states mass. It leaves out capture through excited or hydrogen-like states, other vibrations, Auger capture and light, so a real one can be far larger. The carrier is taken to be in its band, though many oxides trap holes by themselves. A host's atom between the sites, with an empty site beside it, has sometimes just swung aside by about 1 Å, with its bonds whole. A small v is a vacancy.", "notes_with_values_in_HSE06_unless_they_name_another_method": ["Some of these results are doubtful; see the notes after them."], "band_gap_eV": {"HSE06": 3.14, "DD-r²SCAN": 3.5, "HISS": 3.68, "r²SCAN": 2.61}, "level_above_valence_band_eV": {"HSE06": 1.83, "DD-r²SCAN": 1.85, "HISS": 2.08, "r²SCAN": 1.4}, "distance_between_the_minima_u½Å": {"HSE06": 0.82, "DD-r²SCAN": 0.81, "HISS": 0.89, "r²SCAN": 0.75}, "longest_move_of_an_atom_Å": {"HSE06": 0.13, "DD-r²SCAN": 0.13, "HISS": 0.13, "r²SCAN": 0.12}, "part_of_each_relaxation_energy_from_ions_beyond_the_cell_eV": 0.09, "states": [{"charge": -1, "net_spin_μB": 0, "structure_in_HSE06": "One B lies 0.35 Å from a 4-fold site of C, with 3 Si at 1.92 Å and 1 Mg at 2.39 Å. One Mg lies on a 4-fold site of Si, with 3 C at 2.05 Å and 1 B at 2.39 Å. Those two atoms are 2.39 Å apart.", "relaxation_energy_eV": {"HSE06": 0.4, "DD-r²SCAN": 0.4, "HISS": 0.47, "r²SCAN": 0.34}, "phonon_energy_meV": {"HSE06": 63, "DD-r²SCAN": 63, "HISS": 63, "r²SCAN": 61}, "Huang_Rhys_factor": {"HSE06": 5.7, "DD-r²SCAN": 5.7, "HISS": 6.7, "r²SCAN": 4.8}}, {"charge": -2, "net_spin_μB": 1, "relaxation_energy_eV": {"HSE06": 0.43, "DD-r²SCAN": 0.44, "HISS": 0.51, "r²SCAN": 0.38}, "phonon_energy_meV": {"HSE06": 67, "DD-r²SCAN": 69, "HISS": 69, "r²SCAN": 67}, "Huang_Rhys_factor": {"HSE06": 5.9, "DD-r²SCAN": 5.9, "HISS": 6.8, "r²SCAN": 5.1}}], "electron_capture": {"reaction": "B_C–Mg_Si(-1) + e⁻ → B_C–Mg_Si(-2)", "centre": "repulsive", "energy_released_eV": {"HSE06": 1.31, "DD-r²SCAN": 1.65, "HISS": 1.6, "r²SCAN": 1.21}, "Marcus's_barrier_eV": {"HSE06": 0.48, "DD-r²SCAN": 0.89, "HISS": 0.63, "r²SCAN": 0.5}, "emitted_light_eV": {"HSE06": 0.88, "DD-r²SCAN": 1.21, "HISS": 1.09, "r²SCAN": 0.83}, "its_width_at_0_K_eV": {"HSE06": 0.43, "DD-r²SCAN": 0.44, "HISS": 0.46, "r²SCAN": 0.41}, "absorbed_light_that_frees_the_carrier_eV": {"HSE06": 1.71, "DD-r²SCAN": 2.05, "HISS": 2.07, "r²SCAN": 1.55}, "doubts_on_the_cross_section": "In HSE06 the capture releases over three times its relaxation energy, where one vibration gives far too little, and other routes usually take over.", "direct_multiphonon_cross_section_at_300_K_cm²": {"HSE06": 5.7e-20, "DD-r²SCAN": 7e-22, "HISS": 6.9e-21, "r²SCAN": 7e-20}, "its_range_among_the_hybrids_in_decades": 1.9, "in_HSE06": {"coupling_eV_per_u½Å": 0.043, "coupling_taken_at": "B_C–Mg_Si(-2)", "Sommerfeld_factor_at_300_K": 0.014, "coefficient_at_300_K_cm³_per_s": 1.1e-12, "cross_section_cm²": {"150 K": 1.1e-20, "450 K": 1.9e-19}, "its_activation_energy_near_300_K_eV": 0.07}}, "hole_capture": {"reaction": "B_C–Mg_Si(-2) + h⁺ → B_C–Mg_Si(-1)", "centre": "attractive", "energy_released_eV": {"HSE06": 1.83, "DD-r²SCAN": 1.85, "HISS": 2.08, "r²SCAN": 1.4}, "Marcus's_barrier_eV": {"HSE06": 1.2, "DD-r²SCAN": 1.21, "HISS": 1.3, "r²SCAN": 0.75}, "emitted_light_eV": {"HSE06": 1.43, "DD-r²SCAN": 1.45, "HISS": 1.61, "r²SCAN": 1.06}, "its_width_at_0_K_eV": {"HSE06": 0.4, "DD-r²SCAN": 0.4, "HISS": 0.43, "r²SCAN": 0.37}, "absorbed_light_that_frees_the_carrier_eV": {"HSE06": 2.26, "DD-r²SCAN": 2.3, "HISS": 2.59, "r²SCAN": 1.78}, "doubts_on_the_cross_section": "In HSE06 the capture releases over three times its relaxation energy, where one vibration gives far too little, and other routes usually take over. With the coupling at B_C–Mg_Si(-2) instead, HSE06 gives 5.1e-22 cm². An attractive centre often captures much faster through its hydrogen-like states.", "direct_multiphonon_cross_section_at_300_K_cm²": {"HSE06": 4.8e-23, "DD-r²SCAN": 3.5e-23, "HISS": 7.3e-24, "r²SCAN": 1.3e-20}, "its_range_among_the_hybrids_in_decades": 0.8, "in_HSE06": {"coupling_eV_per_u½Å": 0.0039, "coupling_taken_at": "B_C–Mg_Si(-1)", "Sommerfeld_factor_at_300_K": 27.0, "coefficient_at_300_K_cm³_per_s": 4.4e-16, "cross_section_cm²": {"150 K": 6.1e-23, "450 K": 7.7e-23}, "its_activation_energy_near_300_K_eV": 0.01}}, "agreement_between_methods": {"the_level_lies": {"in the gap's upper half": "HSE06, DD-r²SCAN, HISS and r²SCAN"}, "the_lower_barrier_on_the_curves_is": {"the electron's": "HSE06, DD-r²SCAN, HISS and r²SCAN"}, "the_electron's_capture_is": {"inverted": "HSE06, DD-r²SCAN, HISS and r²SCAN"}, "the_hole's_capture_is": {"inverted": "HSE06, DD-r²SCAN, HISS and r²SCAN"}, "range_of_λ_among_the_hybrids_as_percent_of_its_mean": 16}, "atoms_in_HSE06": {"orbital_that_takes_the_carrier": "By Löwdin's projections at x = 0.5 and one k-point, which can make like atoms differ, it has 57% on B1 (mostly p), and 4% on the half of the atoms that is furthest from the defect.", "bonds_and_near_distances_that_change_most_Å_from_-1_to_-2": ["B1–Mg1 2.389 → 2.208", "Si2–B1 1.922 → 1.893", "Si1–B1 1.922 → 1.893", "Si3–B1 1.923 → 1.895", "Si4–C4 1.891 → 1.914", "C3–Mg1 2.049 → 2.071"], "columns": "atom | place at x = 0, in Å from the defect's middle | move to x = 1, in Å | moments at x = 0 and 1, in μB | Bader charges likewise", "nearest_atoms": ["B1 | 0.00 0.00 1.20 | 0.00 0.00 -0.13 | 0.00 0.38 | -2.14 -2.52", "Mg1 | 0.00 0.00 -1.20 | 0.00 0.00 0.05 | 0.00 0.11 | 1.61 1.61", "Si1 | 0.00 1.90 1.47 | 0.00 -0.05 0.01 | 0.00 0.06 | 2.74 2.72", "Si2 | 1.65 -0.95 1.47 | -0.05 0.03 0.01 | 0.00 0.06 | 2.74 2.72", "Si3 | -1.65 -0.95 1.47 | 0.05 0.03 0.01 | 0.00 0.06 | 2.73 2.72", "C1 | -1.72 0.98 -1.70 | 0.00 0.00 -0.02 | 0.00 0.02 | -2.87 -2.89", "C2 | 0.00 -1.98 -1.70 | 0.00 0.00 -0.02 | 0.00 0.02 | -2.87 -2.89", "C3 | 1.72 0.99 -1.70 | 0.00 0.00 -0.02 | 0.00 0.02 | -2.87 -2.89", "Si4 | 0.00 0.00 3.99 | 0.00 0.00 -0.03 | 0.00 0.02 | 2.85 2.84", "C4 | 0.00 0.00 5.88 | 0.00 0.00 -0.01 | 0.00 0.00 | -2.86 -2.86"]}, "curves_in_HSE06": {"columns": "x | Q in u½Å | the cell's energy in eV above its own minimum, of B_C–Mg_Si(-1) | of B_C–Mg_Si(-2). Brackets mark a point that the curve leaves out, as one charge's electrons are changing their state there or before it, and a dash one that wasn't obtained.", "points": ["-2.87 | -2.35 | 2.591 | (4.430)", "-2.10 | -1.72 | 1.398 | 2.991", "-0.67 | -0.55 | 0.142 | 0.934", "0.00 | 0.00 | 0.000 | 0.345", "0.25 | 0.20 | 0.019 | 0.196", "0.50 | 0.41 | 0.077 | 0.088", "0.75 | 0.61 | 0.174 | 0.022", "1.00 | 0.82 | 0.308 | 0.000", "1.63 | 1.33 | 0.816 | 0.148", "2.26 | 1.84 | 1.577 | 0.616", "2.87 | 2.34 | 2.591 | 1.421", "3.47 | 2.84 | 3.927 | 2.630"]}, "host_crystal": {"primitive_cell_Å": ["3.0779 0.0000 0.0000", "-1.5390 2.6655 0.0000", "0.0000 0.0000 10.0772"], "supercell_matrix": [[0, 4, 0], [2, -1, -1], [-5, -2, 0]], "nearest_image_Å": 12.3, "means_over_directions_in_r²SCAN": {"optical_permittivity": 6.64, "static_permittivity": 10.0, "mean_longitudinal_optical_phonon_meV": 121}, "masses_of_one_band_and_valley_in_HSE06": {"electron": {"density_of_states": 0.35, "harmonic_mean": 0.34}, "hole": {"density_of_states": 1.6, "harmonic_mean": 0.68}}}, "notes_on_the_results": {"notes_with_values_in_HSE06_unless_they_name_another_method": ["This B_C–Mg_Si(-1) lies 0.04 eV above the lowest that was found at that charge, which lies on the hexagonal site of Si and the quasi-cubic site of C. The level between the two charges' lowest states, which needs a change of site, is at 1.87 eV from the valence band's edge.", "When the lowest B_C–Mg_Si(-1) was given an electron, it relaxed to a state 0.10 eV above the lowest B_C–Mg_Si(-2), which lies on the quasi-cubic site of C and the quasi-cubic site of Si."]}, "run_times": ["HSE06 relaxation and search for lower electronic states in our DFT code, 4 runs (160 atoms): 19 to 26 s each on one H100.", "HSE06 in our DFT code: both charges' relaxations, the points of both curves, and the searches for lower electronic states (160 atoms): 189 s on one H100.", "HSE06 relaxation of the perfect supercell, and band edges in the primitive cell, in our DFT code (160 atoms): 12 s on one H200.", "HSE06 electron–phonon couplings with the band edges in our DFT code (160 atoms): 109 s on one H100.", "DD-r²SCAN in our DFT code: both charges' relaxations, the points of both curves, and the searches for lower electronic states (160 atoms): 214 s on one H100.", "DD-r²SCAN relaxation of the perfect supercell, and band edges in the primitive cell, in our DFT code (160 atoms): 15 s on one H100.", "HISS in our DFT code: both charges' relaxations, the points of both curves, and the searches for lower electronic states (160 atoms): 260 s on one H100.", "HISS relaxation of the perfect supercell, and band edges in the primitive cell, in our DFT code (160 atoms): 33 s on one H200.", "r²SCAN in our DFT code: both charges' relaxations, the points of both curves, and the searches for lower electronic states (160 atoms): 1,041 s on 32 vCPUs (AMD EPYC 9755).", "r²SCAN relaxation of the perfect supercell, and band edges in the primitive cell, in our DFT code (160 atoms): 17 s on 32 vCPUs (AMD EPYC)."]}